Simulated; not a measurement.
{"formula": "Zr2AlGe", "space_group": "P2_1/m", "property": "orbital make-up of the electronic states", "method": {"name": "r²SCAN, with Löwdin's projections of the states", "program": "our DFT code", "known_error": "In our tests on 61 crystals, our DFT code and VASP agreed within 0.05 eV on a centre and 1 point on a share nine times in ten, but another choice of orbitals often changes a share by 10 to 60% of itself, and typically moves a centre by 0.1 eV, or by 0.3 for an early metal's d and 0.7 for a metal's p."}, "notes": ["Our DFT code projects the states on free atoms' orbitals, made orthogonal by Löwdin's method, and our own script averages over energy, so counts and shares are approximate.", "A shell's centre is the mean energy of the middle 80% of its filled states, over all its element's atoms, and its marks are the means around their 10% and 90% points. Its count includes its share of the bonds, so a formally empty shell has one too.", "Energies are from the Fermi level, and states are counted down to −17 eV. A shell may have gaps between its marks, so its centre is a mean and needn't be a level. Weight in a distant band can pull a mark far out, and the centre too.", "Densities of states are of both spins, and are converged to about 5%, except beside narrow peaks and in dips. Those at the Fermi level are averaged over about 0.1 eV, so beside a steep edge they take in its tail.", "The rest of the states lies in shells that aren't named, such as most elements' outer s, or in no orbital, as between the atoms. Most metals' empty p shells aren't projected on, so their neighbours' counts and shares take in part of that weight."], "values": {"filled_shells": {"Zr 4d": {"electrons_per_atom": 3.1, "centre_eV": -1.74, "lower_mark_eV": -5.1, "upper_mark_eV": -0.4}, "Al 3p": {"electrons_per_atom": 2.3, "centre_eV": -2.62, "lower_mark_eV": -7.7, "upper_mark_eV": -0.9}, "Ge 4s": {"electrons_per_atom": 1.2, "centre_eV": -9.24, "lower_mark_eV": -10.3, "upper_mark_eV": -5.2}, "Ge 4p": {"electrons_per_atom": 3.0, "centre_eV": -3.2, "lower_mark_eV": -5.7, "upper_mark_eV": -1.6}}, "states_at_the_fermi_level_per_eV_per_atom": 0.44, "mean_states_per_eV_per_atom_in_ranges_from_the_fermi_level": {"−1.5 to 0 eV": 0.74, "−0.3 to 0 eV": 0.51, "0 to 0.3 eV": 0.42, "0 to 1.5 eV": 0.42}, "shares_at_the_fermi_level_percent": {"Zr 4d": 86, "Al 3p": 6, "Ge 4p": 3, "the rest": 4}, "states_at_the_fermi_level_per_eV_per_atom_of_its_element": {"Zr 4d": 0.76, "Al 3p": 0.11, "Ge 4s": 0.004, "Ge 4p": 0.058}}, "structure": {"cell": {"a": 5.472, "b": 3.852, "c": 7.786, "beta": 110.2}, "sites": [["Zr", "2e", 0.2069, 0.25, 0.4251], ["Zr", "2e", 0.7227, 0.25, 0.9317], ["Al", "2e", 0.6219, 0.25, 0.2899], ["Ge", "2e", 0.1335, 0.25, 0.7921]], "relaxed_in": "r²SCAN", "starting_structure": "a calculated one from the Alexandria database"}, "ground_state": {"method": "r²SCAN", "program": "our DFT code", "energy_above_hull_meV_per_atom": 24, "magnetic_order": "none"}, "notes_on_the_results": {"notes": ["Within 1.5 eV of the Fermi level the density of states, per eV and atom and averaged over about 0.1 eV, is highest (1.16) at −1.45 eV. It stays above half of that from −1.68 to −0.53 eV, which reaches beyond those 1.5 eV. Within 1.5 eV of the Fermi level it is lowest (0.26) at +0.65 eV."]}, "run_times": {"this_property": ["Our DFT code, r²SCAN single point with density of states (8 atoms, 315 k-points, 1,989-point k-mesh for the density of states): 29 s on 16 vCPUs (AMD EPYC)."]}}